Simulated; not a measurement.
{"formula": "LaZnAsN", "space_group": "P6_3mc", "property": "Bader charges", "method": {"name": "r²SCAN, with Bader's analysis of the density", "program": "our DFT code", "known_error": "In our tests on over 100 crystals, our DFT code's and VASP's mean charges of an element differed by 0.01 e in the median, and by about 0.3 e at most, in perchlorates, where our DFT code's match a calculation with all the electrons."}, "notes": ["A Bader charge is not an oxidation state: in a salt it's usually smaller, and in an alloy it also counts how the atoms share the space.", "Our own script averages the atoms' charges, and gives any maximum of the density on a bond between two like atoms of a non-metal or metalloid to those atoms.", "Electrons between the atoms, as in an electride, count as an atom's unless the density has a maximum there."], "caution": "The crystal's structure or ground state is in some doubt; see the notes after the results.", "structure": {"cell": {"a": 4.02, "c": 11.683}, "sites": [["La", "2b", "1/3", "2/3", 0], ["Zn", "2a", 0, 0, 0.2143], ["As", "2b", "1/3", "2/3", 0.2953], ["N", "2a", 0, 0, 0.049]], "relaxed_in": "r²SCAN", "starting_structure": "a calculated one from the Alexandria database"}, "values": {"mean_charges_e": {"La": 1.85, "Zn": 0.64, "As": -0.94, "N": -1.55}, "mean_basin_volumes_Å3": {"La": 21.1, "Zn": 14.7, "As": 29.3, "N": 16.6}}, "ground_state": {"method": "r²SCAN", "program": "our DFT code", "energy_above_hull_meV_per_atom": 88, "magnetic_order": "ferromagnetic", "kind_of_order_is_decided_in_this_method": false}, "notes_on_the_results": {"notes": ["The remaining notes are on the crystal's structure and ground state.", "The magnetic order is undecided, since the lowest states are too close to rank with confidence. DFT often gives a metal weak moments that the real one lacks, so this one's may not be real."]}, "run_times": {"this_property": ["Our DFT code, r²SCAN single point with Bader charges (8 atoms, 864 k-points, spin-polarised): 1.9 min on 4 vCPUs (Intel Xeon)."]}}